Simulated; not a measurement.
{"material": "I4/mmm SrGa₄(112) on P-6m2 MoP(10-10)", "family": "joints between two conductors", "design": {"substrate": "MoP", "film": "SrGa4", "fit": 1}, "method": "One abrupt interface between two stoichiometric slabs in vacuum, at 0 K, with the film strained to the substrate. Indices are on the axes of each space group's standard setting. Each crystal was relaxed beforehand in r²SCAN+rVV10 in VASP. The learned potential PET-MAD ranked its faces and endings, and with D3 chose the arrangement, and but for magnetic metals and some other magnets set the film's thinning and inner displacements and each slab's far face, which DFT holds as they are. r²SCAN+rVV10 in our DFT code (PAW, 480 eV, dipole correction) relaxed up to 6 Å on each side of the interface, and the same atoms of each slab alone, for up to three pairs of endings. The values are those of the pair with the highest work of separation less the cost of its two cuts, which is the potential's less what the bare slabs gain in DFT.", "check_against_measurements": {"summary": "The works were compared with published values for 30 pairs. The 6 pairs of solid elements, whose values rest on estimated surface energies, were 0.27 J/m² off (root mean square), but the 24 of a metal on a carbide, nitride or boride, mostly measured as liquid drops and then raised by 28% (the median by which the solid metals' calculated surface energies exceed their liquids' measured surface tensions), were 1.3 J/m² too high on average, and their differences hardly beat predicting none (1.15 against 1.26 J/m²). The work functions of 41 faces, nearly all of elements, were 0.31 eV off, and 0.11 eV too low on average. Works between other compounds, and the distance, are unchecked. About a fifth of the library was added after this comparison: most of its magnets, ordered alloys and semimetals, every crystal of over 24 atoms, and those with Pr, Nd or a noble gas.", "properties": {"work of separation": {"bar": "missed, with an error in a change of 1.18 J/m², against a bar of 0.45 and 1.44 for predicting no change", "least_change_taken_as_resolved": "1.45 J/m²"}, "contact potential": {"bar": "missed, with an error in a change of 0.41 eV, against a bar of 0.30 and 0.82 for predicting no change", "least_change_taken_as_resolved": "0.45 eV"}}}, "warnings": ["Nothing tests how far the two crystals would react in time, or whether this interface could be grown. Other faces, endings or oxygen contents can give very different values."], "substrate": {"formula": "MoP", "space_group": "P-6m2", "lattice_lengths_A": [3.229, 3.229, 3.18], "face": "(10-10)", "cells_in_the_ending": 1, "outer_planes_before_relaxing": "P, Mo at 0.9 Å, P at 2.8 Å", "on_the_relaxed_bare_face": "each element's outermost atom lies at a depth of 0.0 Å for P and 1.0 Å for Mo", "bare_work_function_eV": 5.4}, "film": {"formula": "SrGa4", "space_group": "I4/mmm", "lattice_lengths_A": [4.405, 4.405, 10.643], "face": "(112)", "cells_in_the_ending": 1, "outer_planes_before_relaxing": "Ga, SrGa₂ at 0.6 Å, Ga at 1.3 Å, Ga at 2.7 Å", "on_the_relaxed_bare_face": "each element's outermost atom lies at a depth of 0.0 Å for Ga and 0.4 Å for Sr", "note": "The lattice lengths are the unstrained crystal's, and the bare levels the strained film's.", "bare_work_function_eV": 3.85}, "fit": "1 cell of SrGa₄(112) on 4 of MoP(10-10), with [11-1] along [0001], in 41.1 Å² and 65 atoms; the film is strained by +3.7% and +3.1% in the plane and −1.8% along its normal", "values": {"work_of_separation_J_per_m2": 1.91, "shortest_distance_across_A": 2.38, "contact_potential_eV": -1.56}, "standard_errors": {}, "definitions": {"work_of_separation_J_per_m2": "The energy to part the interface into two relaxed slabs, with the film still strained.", "shortest_distance_across_A": "The shortest distance between an atom of the substrate and one of the film.", "contact_potential_eV": "The film's work function less the substrate's, on the bare faces that join."}, "search": ["the learned potential PET-MAD, with D3's dispersion, relaxed 32 placings, and has a work of separation of 2.21 J/m² for this one", "MoP ends, before relaxing and in one cell of its face, in P, Mo at 0.9 Å, P at 2.8 Å", "SrGa₄ ends, before relaxing and in one cell of its face, in Ga, SrGa₂ at 0.6 Å, Ga at 1.3 Å, Ga at 2.7 Å"], "other_endings": [], "bonding": "shortest distance across 2.38 Å (Ga–P, the film's atom first); contacts within 1.17 times their covalent radii and 0.7 Å of both atoms' shortest: Ga–P 9.7 per nm² at 2.38–2.47 Å, Ga–Mo 2.4 per nm² at 2.90 Å, Sr–P 4.9 per nm² at 2.98 Å, Sr–Mo 2.4 per nm² at 3.68 Å", "structure": {"cell_A": [[6.36, 0.0, 0.0], [0.0, 6.458, 0.0], [0.0, 0.0, 38.4]], "symbols": "Mo P Mo P Mo P Mo P Mo P Mo P Mo P Mo P Mo P Mo P Mo P Mo P Mo P Mo P Mo P Mo P Mo P Mo P Mo P Mo P Ga Sr Ga Ga Ga Ga Sr Ga Ga Ga Ga Sr Ga Ga Ga Ga Sr Ga Ga Ga Ga Sr Ga Ga Ga", "substrate_atoms": 40, "positions_from_the_learned_potential_A": [[6.36, 3.23, 6.54], [1.59, 1.61, 7.24], [6.36, 1.61, 9.14], [1.59, 0.0, 10.07], [0.0, 3.23, 11.93], [1.59, 1.61, 12.87], [0.0, 1.62, 14.72], [1.59, 6.46, 15.64], [0.01, 6.46, 17.43], [1.58, 1.64, 18.53], [6.36, 6.46, 6.54], [1.59, 4.84, 7.24], [6.36, 4.84, 9.14], [1.59, 3.23, 10.07], [0.0, 6.46, 11.93], [1.59, 4.84, 12.87], [0.0, 4.84, 14.72], [1.59, 3.23, 15.65], [6.36, 3.23, 17.45], [1.57, 4.81, 18.53], [3.18, 3.23, 6.54], [4.77, 1.61, 7.24], [3.18, 1.61, 9.14], [4.77, 0.0, 10.07], [3.18, 3.23, 11.93], [4.77, 1.61, 12.87], [3.18, 1.61, 14.72], [4.77, 6.46, 15.64], [3.18, 6.45, 17.46], [4.77, 1.61, 18.47], [3.18, 6.46, 6.54], [4.77, 4.84, 7.24], [3.18, 4.84, 9.14], [4.77, 3.23, 10.07], [3.18, 6.46, 11.93], [4.77, 4.84, 12.87], [3.18, 4.85, 14.72], [4.77, 3.23, 15.64], [3.19, 3.23, 17.47], [4.77, 4.85, 18.47], [6.34, 6.46, 31.86], [4.97, 3.23, 31.46], [1.79, 4.66, 31.44], [1.79, 1.8, 31.44], [3.76, 6.46, 31.07], [1.2, 3.23, 29.29], [0.05, 6.46, 28.67], [3.21, 1.57, 28.84], [3.21, 4.89, 28.84], [5.24, 3.23, 28.15], [2.81, 0.0, 26.76], [1.71, 3.23, 26.11], [4.88, 4.88, 26.11], [4.89, 1.58, 26.11], [0.6, 6.46, 25.47], [4.4, 3.23, 24.15], [3.4, 0.0, 23.47], [0.17, 1.72, 23.54], [0.17, 4.74, 23.54], [2.26, 3.23, 22.71], [6.12, 6.46, 21.67], [5.07, 3.23, 20.94], [1.85, 5.06, 20.92], [1.85, 1.39, 20.91], [4.08, 6.46, 20.2]], "relaxed_positions_A": [[6.36, 3.23, 6.54], [1.59, 1.61, 7.24], [6.36, 1.61, 9.14], [1.59, 0.0, 10.07], [0.0, 3.23, 11.93], [1.59, 1.61, 12.87], [-0.0, 1.61, 14.73], [1.58, 6.46, 15.66], [0.0, 6.46, 17.48], [1.57, 1.65, 18.58], [6.36, 6.46, 6.54], [1.59, 4.84, 7.24], [6.36, 4.84, 9.14], [1.59, 3.23, 10.07], [0.0, 6.46, 11.93], [1.59, 4.84, 12.87], [-0.0, 4.84, 14.73], [1.59, 3.23, 15.66], [6.36, 3.23, 17.49], [1.57, 4.81, 18.58], [3.18, 3.23, 6.54], [4.77, 1.61, 7.24], [3.18, 1.61, 9.14], [4.77, 0.0, 10.07], [3.18, 3.23, 11.93], [4.77, 1.61, 12.87], [3.18, 1.61, 14.73], [4.77, 6.46, 15.65], [3.17, 6.46, 17.49], [4.77, 1.61, 18.47], [3.18, 6.46, 6.54], [4.77, 4.84, 7.24], [3.18, 4.84, 9.14], [4.77, 3.23, 10.07], [3.18, 6.46, 11.93], [4.77, 4.84, 12.87], [3.18, 4.85, 14.73], [4.76, 3.23, 15.65], [3.18, 3.23, 17.51], [4.77, 4.85, 18.47], [6.42, 6.45, 31.93], [5.04, 3.23, 31.53], [1.87, 4.66, 31.51], [1.87, 1.8, 31.51], [3.83, 6.46, 31.14], [1.27, 3.22, 29.35], [0.12, 6.45, 28.74], [3.29, 1.57, 28.91], [3.29, 4.88, 28.91], [5.32, 3.22, 28.22], [2.88, 0.0, 26.82], [1.78, 3.23, 26.18], [4.95, 4.88, 26.18], [4.97, 1.57, 26.18], [0.68, 6.45, 25.53], [4.45, 3.23, 24.17], [3.42, -0.0, 23.53], [0.18, 1.69, 23.6], [0.18, 4.76, 23.6], [2.26, 3.23, 22.77], [6.18, 6.46, 21.69], [5.11, 3.23, 20.95], [1.89, 5.04, 20.93], [1.88, 1.41, 20.93], [4.11, 6.46, 20.23]], "largest_force_eV_per_A": 0.029}, "run_times": ["structure search with the learned potential PET-MAD and D3 (65 atoms): 128 s on 16 vCPUs (AMD EPYC).", "r²SCAN+rVV10 relaxation of a slab in our DFT code, 3 runs (25 to 65 atoms): 61 to 141 s each on 16 vCPUs (AMD EPYC, Intel Xeon).", "r²SCAN+rVV10 single point of a slab in our DFT code, 3 runs (25 to 65 atoms): 46 to 125 s each on 16 vCPUs (AMD EPYC, Intel Xeon)."]}